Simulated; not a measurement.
{"formula": "GaN", "space_group": "F-43m", "property": "vacancy", "of": {"defect": "N vacancy", "charge": 0}, "method": {"name": "r²SCAN supercell, relaxed in a fixed cell", "program": "dft", "known_error": "In 25 pure metals the vacancy's energy was 0.3 eV from the measured one on average and up to 1.1 eV off, and five vacancies other than O's in compounds with a gap were 0.2 to 1.1 eV too low; no alloy or metallic compound was checked, and of magnetic compounds only two oxides, whose O vacancies were 0.3 and 0.9 eV too high."}, "notes": ["It is in a supercell of 72 atoms that repeats every 10.1 Å.", "In the compound the chemical potential of N is at most its element's, and wherever it is lower, the vacancy costs less by as much.", "This functional tends to spread electrons that may really be localised, with a distortion and a deep level, and no starting structure was made to localise one.", "Only the neutral defect was calculated, though in a crystal with a gap a charged one may cost less.", "The remaining notes are on the crystal's structure and ground state.", "The gap in r²SCAN is typically 20 to 30% too narrow, by our tests."], "caution": "Some of these results are doubtful; see the notes after them.", "structure": {"cell": {"a": 4.498}, "sites": [["Ga", "4a", 0, 0, 0], ["N", "4c", 0.25, 0.25, 0.25]], "relaxed_in": "r²SCAN", "starting_structure": "a calculated one from the Open Quantum Materials Database"}, "values": {"formation_energy_with_its_atom_put_in_its_element_eV": 3.8, "the_same_with_no_atom_moved_eV": 3.82, "element_as": "N₂ molecules", "change_of_net_moment_muB": null}, "ground_state": {"method": "r²SCAN", "program": "dft", "energy_above_hull_meV_per_atom": 7, "magnetic_order": "none"}, "notes_on_the_results": {"notes": ["Relaxing moves the nearest atoms: 4 Ga by 0.03 Å inwards on average.", "It has no moment in this cell, where both spins share an odd number of electrons equally, though a lone vacancy would have at least one unpaired. The crystal's gap in r²SCAN is 2.17 eV, and the vacancy leaves 1.0 electrons in the conduction band or near it. Electrons or holes crowd the band of so small a cell, and an estimate of that, 0.59 eV, has been taken off the energy. Even so, the vacancy's energy can lie 0.5 eV from a lone one's.", "A learned potential (PET-OMat) gave DFT its first guess, and found no other low minimum by pushing the atoms around this vacancy.", "The remaining notes are on the crystal's structure and ground state.", "The crystal lies 7 meV per atom above another structure of this formula, one from the Materials Project in space group P6_3mc."]}, "run_times": {"this_property": ["The learned potential PET-OMat, relaxations of a supercell with a vacancy (71 atoms, 1 defect position): 39 s on 16 vCPUs (AMD EPYC).", "r²SCAN relaxation in a fixed cell, 3 runs (9 k-points): from 16 s (72 atoms, 4 steps) to 28 s (71 atoms, spin-polarised, 2 steps) on 16 vCPUs (AMD EPYC), summing to 62 s.", "r²SCAN single point, 4 runs (71 atoms, spin-polarised): from 20 s (9 k-points) to 74 s (3×3×3 k-mesh) on 16 vCPUs (AMD EPYC), summing to 2.5 min.", "r²SCAN single point, 2 runs (2 atoms): 5 s (324 k-points) and 10 s (972 k-points) on 4 vCPUs (AMD EPYC).", "Together these used 67 vCPU-minutes.", "Its runs, timed or not, include those on the perfect crystal, but not any shared ones behind its element's energy."]}}